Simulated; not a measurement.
{"formula": "Rb2BaInSb2", "space_group": "Pmc2_1", "property": "plasma frequency and Fermi velocity", "method": {"name": "r²SCAN+rVV10", "program": "The DFT code and BoltzTraP2 26.3.1", "known_error": "In our tests on 28 metals, its plasma frequencies missed the measured ones by 13% in the median and were mostly too high, most of all in the magnets Fe and FeSn, at 1.7 and 2.6 times the measured."}, "notes": ["BoltzTraP2 interpolated the bands from 550 irreducible k-points. The sums over the Fermi surface are at 300 K, without spin–orbit coupling. The plasma frequency is Drude's, unscreened. All electrons are taken to have one mean free path λ, which isn't calculated. Correlations that make electrons heavier are left out."], "structure": {"cell": {"a": 4.912, "b": 10.015, "c": 9.524}, "sites": [["Rb", "2a", 0, 0.176, 0], ["Rb", "2b", 0.5, 0.0809, 0.3255], ["Ba", "2a", 0, 0.4572, 0.3909], ["In", "2b", 0.5, 0.3169, 0.7126], ["Sb", "2a", 0, 0.1731, 0.6154], ["Sb", "2b", 0.5, 0.4095, 0.12]], "relaxed_in": "r²SCAN+rVV10", "starting_structure": "a calculated one from the Alexandria database"}, "values": {"plasma_frequency_eV": 1.62, "rms_fermi_velocity_1e5_m_per_s": 3.98, "resistivity_times_mean_free_path_1e-16_ohm_m2": 77.7, "lowest_plasma_frequency_eV": 0.49, "highest_plasma_frequency_eV": 2.37, "resistivity_times_mean_free_path_along_best_axis_1e-16_ohm_m2": 38.2, "resistivity_times_mean_free_path_along_worst_axis_1e-16_ohm_m2": 692}, "ground_state": {"method": "r²SCAN+rVV10", "program": "dft", "energy_above_hull_meV_per_atom": 28, "magnetic_order": "none"}, "notes_on_the_results": {"notes": ["The plasma frequency is 2.37 eV along c, 1.44 along a and 0.49 along b, with a root mean square of 1.62. On their own k-mesh, these sums have 0.25 states per eV and atom at the Fermi level.", "The resistivity times λ is 38.2 × 10⁻¹⁶ Ω m² along c, 91.0 along a and 692 along b, with a harmonic mean of 77.7."]}, "run_times": {"this_property": ["r²SCAN+rVV10 single point with band energies, 7 runs (12 atoms, 108 k-points): from 14 s (bands at 90 k-points) to 2.1 min (bands at 550 k-points) on 16 vCPUs, summing to 7.3 min.", "BoltzTraP2, band interpolation and Boltzmann transport, 4 runs (12 atoms): from 2 s (3 bands, 39 irreducible k-points) to 3 s (3 bands, 550 irreducible k-points) on 4 vCPUs (Intel Xeon), summing to 9 s.", "Together these used 2.0 vCPU-hours."]}}